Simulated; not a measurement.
{"formula": "C10H12N4O", "space_group": "P2/c", "property": "spin–orbit splittings at the band edges", "method": {"name": "r²SCAN with spin–orbit coupling", "program": "dft", "known_error": "In our tests on 11 semiconductors with no atom heavier than tellurium, r²SCAN's split-off energies were typically 5% under the measured ones (in Carrier and Wei, arXiv:cond-mat/0403409), while its gaps are usually too narrow, and its spin splittings have had only one test against measurement (Sakano et al., arXiv:1205.3005)."}, "notes": ["The bands, and so the gap, were made self-consistent with spin–orbit coupling, with no atom moved.", "The crystal has an inversion, which with time reversal keeps every level twofold, so no band's spins are split.", "Coordinates of k are in the reciprocal axes of the conventional cell."], "caution": "The crystal's structure or ground state is in some doubt; see the notes after the results.", "values": {"r²SCAN_gap_without_the_coupling_eV": 1.84, "r²SCAN_gap_with_the_coupling_eV": 1.84, "valence_top_at": "zone-boundary point k = (0.5, 0, 0)", "conduction_bottom_at": "Γ", "valence_spin_splitting_meV": 0, "valence_spin_splitting_coefficient_α_eV_Å": 0, "conduction_spin_splitting_meV": 0, "conduction_spin_splitting_coefficient_α_eV_Å": 0}, "structure": {"cell": {"a": 11.871, "b": 6.38, "c": 6.63, "beta": 105.06}, "sites": [["C", "4g", 0.1424, 0.0195, 0.0018], ["C", "4g", 0.2298, 0.1584, 0.9718], ["C", "4g", 0.3085, 0.4458, 0.8745], ["C", "4g", 0.3486, 0.1196, -0.0001], ["C", "4g", 0.3981, 0.3009, 0.9392], ["H", "4g", 0.0123, 0.3107, 0.1403], ["H", "4g", 0.1275, 0.4295, 0.8494], ["H", "4g", 0.1669, 0.1449, 0.5312], ["H", "4g", 0.3099, 0.3975, 0.3135], ["H", "4g", 0.3922, -0.0245, 0.0602], ["H", "4g", 0.488, 0.3262, 0.9405], ["O", "2e", 0, 0.4064, 0.25], ["N", "4g", 0.0368, 0.0809, 0.9913], ["N", "4g", 0.208, 0.3592, 0.8956]], "relaxed_in": "r²SCAN+rVV10", "starting_structure": "a measured one from the Crystallography Open Database"}, "ground_state": {"method": "r²SCAN+rVV10", "program": "dft", "energy_above_hull_meV_per_atom": 220, "magnetic_order": "none"}, "notes_on_the_results": {"notes": ["Without the coupling, neither edge is a threefold level that lies clear of the other bands, so no split-off energy is given.", "The remaining notes are on the crystal's structure and ground state.", "Its volume ends 8% smaller than in the measured structure from which it began. The calculation leaves out thermal and zero-point expansion.", "In our tests on crystals of molecules, so narrow a gap in r²SCAN+rVV10 was typically 25 to 40% narrower than HSE06's, which may itself be too narrow."]}, "run_times": {"this_property": ["r²SCAN single point, 2 runs (54 atoms): 8 s (24 k-points) and 13 s (90 k-points) on 16 vCPUs (AMD EPYC).", "r²SCAN single point with band energies, 2 runs (54 atoms, 24 k-points): 10 s (bands at 22 k-points) and 23 s (bands at 76 k-points) on 16 vCPUs (AMD EPYC).", "r²SCAN+SOC single point with band energies (54 atoms, 24 k-points, with a search for the band edges over many further k-points): 19 s on 16 vCPUs (AMD EPYC).", "Together these used 19 vCPU-minutes."]}}